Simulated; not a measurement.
{"formula": "GeAsP", "space_group": "C2", "property": "band gap under pressure", "method": {"name": "r²SCAN+rVV10, from cells of slightly less and more volume with the shape and atoms relaxed, at 0 K", "program": "dft", "known_error": "In our tests of r²SCAN on nine mostly stiff crystals without moments, the gap's dE/d ln V was on average 1.0 eV from the measured one and its dE/dP 7 meV per GPa, though a soft crystal's error per GPa can be many times that."}, "notes": ["Its molecules, chains or layers are only weakly bound to one another, so the modulus, and any slope per GPa, is rough.", "The remaining notes are on the crystal's structure and ground state.", "The gap in r²SCAN+rVV10 is typically 20 to 30% too narrow, by our tests."], "caution": "Some of these results are doubtful; see the notes after them.", "values": {"gap_slope_with_pressure_meV_per_GPa": 0.6, "gap_slope_with_log_volume_eV": -0.01, "least_direct_gap_slope_with_log_volume_eV": 0.9, "hydrostatic_bulk_modulus_GPa": 22.2}, "structure": {"cell": {"a": 12.807, "b": 5.036, "c": 5.041, "beta": 110.36}, "sites": [["Ge", "4c", 0.2499, 0, 0.246], ["As", "4c", 0.1217, 0.6594, 0.2969], ["P", "4c", 0.1329, 0.3314, 0.9783]], "relaxed_in": "r²SCAN+rVV10", "starting_structure": "a calculated one from the Alexandria database"}, "ground_state": {"method": "r²SCAN+rVV10", "program": "dft", "energy_above_hull_meV_per_atom": 60, "band_gap_eV": 1.67, "magnetic_order": "none"}, "notes_on_the_results": {"notes": ["With 2% less and more volume (steps of 0.02 in ln V), and the shape and atoms relaxed, the pressure changes by +0.49 and −0.40 GPa, which is a bulk modulus of 22.2 GPa. Each 1% of volume changes a by 0.64%, b by 0.16% and c by 0.15%, and the angles too.", "The r²SCAN+rVV10 gap changes by +1 meV when squeezed and by 0 meV when stretched, so dE/d ln V is −0.01 eV and dE/dP is 0.6 meV per GPa.", "The least direct gap changes by −18 meV when squeezed and by +18 meV when stretched, so its dE/d ln V is 0.90 eV and its dE/dP is −40.7 meV per GPa.", "A slope of under 1 eV in the volume is within the method's error, so even its sign is unsure."]}, "run_times": {"this_property": ["r²SCAN+rVV10 relaxation in a fixed cell, 9 runs (6 atoms, 243 k-points): from 4 s (1 step) to 21 s (5 steps) on 16 vCPUs, summing to 1.7 min.", "r²SCAN+rVV10 single point with band energies, 3 runs (6 atoms, 60 k-points, bands at 69 k-points): 13 to 23 s each on 4 vCPUs (Intel Xeon), summing to 49 s.", "Together these used 30 vCPU-minutes."]}}